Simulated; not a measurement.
{"formula": "BiScIrO6", "space_group": "P-31c", "property": "orbital make-up of the electronic states", "method": {"name": "r²SCAN, with Löwdin's projections of the states", "program": "our DFT code", "known_error": "In our tests on 61 crystals, our DFT code and VASP agreed within 0.05 eV on a centre and 1 point on a share nine times in ten, but another choice of orbitals often changes a share by 10 to 60% of itself, and typically moves a centre by 0.1 eV, or by 0.3 for an early metal's d and 0.7 for a metal's p."}, "notes": ["Our DFT code projects the states on free atoms' orbitals, made orthogonal by Löwdin's method, and our own script averages over energy, so counts and shares are approximate.", "A shell's centre is the mean energy of the middle 80% of its filled states, over all its element's atoms, and its marks are the means around their 10% and 90% points. Its count includes its share of the bonds, so a formally empty shell has one too.", "What a shell has below the lowest energy that is counted, as in the 2s bands of N, O and F, is left out, so its count can be short.", "Energies are from the valence-band top, and states are counted down to −12 eV, or −17 for Bi 6s. A shell may have gaps between its marks, so its centre is a mean and needn't be a level. Weight in a distant band can pull a mark far out, and the centre too.", "The shares of the highest filled and the lowest empty state are means over any states that are degenerate with them. Those within 0.3 eV can differ, since a flatter band nearby can outweigh that state.", "The rest of the states lies in shells that aren't named, such as most elements' outer s, or in no orbital, as between the atoms. Most metals' empty p shells aren't projected on, so their neighbours' counts and shares take in part of that weight.", "The d shell of Sc is wide enough to take in part of the neighbours' states, so its weight in the filled states can be too high.", "These states are calculated without spin–orbit coupling, which would split Bi 6p and Ir 5d, and could mix or swap the make-up of the band edges.", "The remaining notes are on the crystal's structure and ground state.", "The magnetic orders were compared without spin–orbit coupling, which is strong on Ir, and can change which is lowest.", "r²SCAN can choose the wrong magnetic order, or give one to a crystal that really has none."], "caution": "The crystal's structure or ground state is in some doubt; see the notes after the results.", "values": {"filled_shells": {"Bi 6s": {"electrons_per_atom": 1.8, "centre_eV": -8.76, "lower_mark_eV": -10.5, "upper_mark_eV": -1.3}, "Bi 6p": {"electrons_per_atom": 1.2, "centre_eV": -4.75, "lower_mark_eV": -7.0, "upper_mark_eV": -2.1}, "Sc 3d": {"electrons_per_atom": 1.2, "centre_eV": -3.81, "lower_mark_eV": -6.5, "upper_mark_eV": -1.6}, "Ir 5d": {"electrons_per_atom": 6.1, "centre_eV": -5.31, "lower_mark_eV": -7.1, "upper_mark_eV": -0.8}, "O 2p": {"electrons_per_atom": 4.9, "centre_eV": -3.51, "lower_mark_eV": -6.6, "upper_mark_eV": -1.4}}, "shares_within_0.3_eV_of_the_valence_band_top_percent": {"O 2p": 63, "Ir 5d": 21, "Bi 6s": 10, "Sc 3d": 2, "Bi 6p": 1, "the rest": 3}, "shares_within_0.3_eV_of_the_conduction_band_bottom_percent": {"Ir 5d": 49, "O 2p": 42, "Bi 6p": 4, "Sc 3d": 2, "Bi 6s": 1, "the rest": 2}, "shares_of_the_highest_filled_state_percent": {"O 2p": 77, "Bi 6s": 21, "the rest": 2}, "shares_of_the_lowest_empty_state_percent": {"Ir 5d": 53, "O 2p": 37, "Bi 6p": 6, "Sc 3d": 1, "the rest": 3}}, "structure": {"cell": {"a": 5.291, "c": 9.725}, "sites": [["Bi", "2b", 0, 0, 0], ["Sc", "2c", "1/3", "2/3", 0.25], ["Ir", "2d", "2/3", "1/3", 0.25], ["O", "12i", 0.0223, 0.3736, 0.6384]], "relaxed_in": "r²SCAN", "starting_structure": "a calculated one from the Alexandria database"}, "ground_state": {"method": "r²SCAN", "program": "our DFT code", "energy_above_hull_meV_per_atom": 39, "magnetic_order": "antiferromagnetic"}, "notes_on_the_results": {"notes": ["The remaining notes are on the crystal's structure and ground state.", "Without a U, the gap in r²SCAN of a compound with moments on an open d shell can be several times too narrow."]}, "run_times": {"this_property": ["Our DFT code, r²SCAN single point with density of states (36 atoms, 112 k-points, 396-point k-mesh for the density of states, spin-polarised): 2.4 min on 16 vCPUs (AMD EPYC)."]}}